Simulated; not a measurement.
{"formula": "Mg2ZnSeS2", "space_group": "Cmc2_1", "property": "large polarons", "method": {"name": "r²SCAN, by Fröhlich's model and Feynman's solution of it, from the band masses, the Born charges and the vibrations at Γ", "program": "dft", "known_error": "In our tests on six simple semiconductors and halides, the electrons' coupling lay within 20% of the value that follows from measurements in five (listed by Devreese, arXiv:cond-mat/0004497) and was half of it in CuCl (whose measured phonon we took from memory), and holes, edges of d or f bands and compounds of Pb, Bi or Po weren't tested."}, "notes": ["Spin–orbit coupling is left out. Where an edge is made of the levels of Se, other than s levels, it can change that carrier's mass severalfold, and the other values change with the mass.", "Masses are in electron masses, at the polar phonons' energy from each band edge, and α is the Fröhlich coupling. The model leaves out short-range forces, which can trap a carrier whatever its α.", "The remaining notes are on the crystal's structure and ground state.", "The gap in r²SCAN is typically 20 to 30% too narrow, by our tests."], "values": {"electron_frohlich_coupling": 0.739, "electron_polaron_binding_meV": 33, "electron_polaron_mass_m_e": 0.27, "hole_frohlich_coupling": 1.85, "hole_polaron_binding_meV": 85, "hole_polaron_mass_m_e": 2.2, "mean_longitudinal_polar_phonon_meV": 45}, "structure": {"cell": {"a": 11.991, "b": 6.971, "c": 6.532}, "sites": [["Mg", "8b", 0.1706, 0.1625, 0], ["Zn", "4a", 0, 0.3251, 0.4845], ["Se", "4a", 0, 0.3421, 0.8607], ["S", "8b", 0.163, 0.1692, 0.3759]], "relaxed_in": "r²SCAN", "starting_structure": "a calculated one from the Alexandria database"}, "ground_state": {"method": "r²SCAN", "program": "dft", "energy_above_hull_meV_per_atom": 36, "magnetic_order": "none"}, "notes_on_the_results": {"notes": ["ε∞ is 4.44 and ε₀ is 7.22, and 1/ε∞ − 1/ε₀, as a mean over directions, is 0.0866. The longitudinal polar modes that screen most lie between 27 and 50 meV.", "Electrons, at Γ: the conductivity mass is 0.24, and α uses ⟨√m⟩² = 0.24. Summed over the polar modes, α is 0.74, and with a mean phonon of 45 meV the length √(ħ/2mω) is 19.0 Å. The polaron is bound by 33.3 meV, and its mass is 0.27.", "Holes, at Γ: the conductivity mass is 1.4, and α uses ⟨√m⟩² = 1.5, over 3 bands. Summed over the polar modes, α is 1.85, and with a mean phonon of 45 meV the length √(ħ/2mω) is 7.6 Å. The polaron is bound by 84.9 meV, and its mass is 2.2. With the band's anisotropy, the coupling is taken to add to the polaron's mass as α = 2.24 would in a round band. The bands' mixing, which is left out, would make the polaron heavier. By direction and band, the masses run from about 0.26 to 3.5 or more, so one mass stands for them only roughly."]}, "run_times": {"this_property": ["r²SCAN DFPT Γ-point phonons, permittivity and Born charges with their ground state (12 atoms, 36 k-points, further k-points of its own for the field's response): 39 s on 16 vCPUs (AMD EPYC).", "r²SCAN single point with band energies (12 atoms, 36 k-points, bands at 56 k-points): 28 s on 4 vCPUs (AMD EPYC).", "Together these used 12 vCPU-minutes."]}}